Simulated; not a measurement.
{"formula": "Cd2ZnO3", "space_group": "Imm2", "property": "surface energy and band edges", "of": {"face": "(1 3 2)", "terminations": ["O, with Cd2ZnO at 0.13 Å beneath it as cut", "O, with Cd2ZnO at 0.14 Å beneath it as cut"]}, "method": {"name": "r²SCAN on a slab", "program": "dft"}, "notes": ["The cut breaks 7.9 Cd–O (2.19 to 2.20 Å) and 3.9 Zn–O (1.96 to 2.00 Å) bonds per nm², for the two new faces together.", "The slab's two sides differ, so its energy and stress are their means, and any pair of numbers is in the order of the terminations.", "The slab is bare and stoichiometric. A learned potential (PET-OMat) chose its cut.", "The remaining notes are on the crystal's structure and ground state.", "The gap of an oxide of Zn, Cd, In or tetravalent Sn in r²SCAN is often half the real one."], "caution": "Some of these results are doubtful; see the notes after them.", "values": {"mean_surface_energy_J_per_m2": null, "ionisation_energy_eV": null, "electron_affinity_eV": null}, "structure": {"cell": {"a": 3.42, "b": 10.414, "c": 4.924}, "sites": [["Cd", "4d", 0, 0.3369, 0], ["Zn", "2a", 0, 0, 0.0044], ["O", "2b", 0, 0.5, 0.7157], ["O", "4d", 0, 0.1548, 0.7773]], "relaxed_in": "r²SCAN", "starting_structure": "a calculated one from the Alexandria database", "slab": {"atoms": 54, "thickness_A": 15.6, "surface_cell": {"a": 6.01, "b": 8.43, "gamma": 89.5}}}, "ground_state": {"method": "r²SCAN", "program": "dft", "energy_above_hull_meV_per_atom": 77, "magnetic_order": "none"}, "notes_on_the_results": {"notes": ["As cut, the slab seems to have an electric field inside, from a polar cut or from charge that passes between its sides, and it wasn't relaxed. Another termination of this face needn't have one. Such a field tilts a slab's levels, and makes its energy depend on its thickness. So its figures are unreliable, and none is given as a value."], "on_the_method": {"known_error": "None applies, since it gives no value."}}, "run_times": {"this_property": ["The learned potential PET-OMat, first guess at the structure, which DFT may not use (6 atoms): 13 s on 4 vCPUs (Intel Xeon).", "The learned potential PET-OMat, screening and relaxations of candidate slabs, 4 runs (at most 128 atoms): from 30 s (1 face) to 6.1 min (14 faces) on 16 vCPUs, summing to 9.5 min.", "r²SCAN relaxation in a fixed cell (36 atoms, 15 k-points, cell with vacuum, 4 steps): 1.9 min on 4 vCPUs (Intel Xeon 6975P-C).", "r²SCAN relaxation in a fixed cell, 7 runs (cell with vacuum): from 12 s (18 atoms, 35 k-points, 3 steps) to 2.7 min (84 atoms, 12 k-points, 5 steps) on 16 vCPUs (AMD EPYC), summing to 9.0 min.", "r²SCAN single point, 10 runs: from 10 s (6 atoms, 360 k-points) to 2.1 min (24 atoms, 54 k-points, cell with vacuum) on 4 vCPUs, summing to 10 min.", "r²SCAN single point, 11 runs: from 29 s (60 atoms, 6 k-points, cell with vacuum) to 5.2 min (84 atoms, 54 k-points, cell with vacuum) on 16 vCPUs, summing to 19 min.", "r²SCAN single point with band energies, 4 runs (cell with vacuum): from 37 s (24 atoms, 54 k-points, bands at 37 k-points) to 3.9 min (84 atoms, 20 k-points, bands at 17 k-points) on 16 vCPUs (AMD EPYC), summing to 8.3 min.", "r²SCAN single point with band energies (6 atoms, 243 k-points, bands at 1 k-point): 16 s on 4 vCPUs (AMD EPYC).", "HSE06 single point (6 atoms, 243 k-points): 19 s on 16 vCPUs (AMD EPYC).", "HSE06 single point, 3 runs (cell with vacuum): from 2.3 min (18 atoms, 20 k-points) to 36 min (60 atoms, 6 k-points) on 16 vCPUs (AMD EPYC), summing to 54 min.", "HSE06 single point, unfinished (60 atoms, 8 k-points, cell with vacuum): 5.0 h on 16 vCPUs (AMD EPYC).", "Together these used 108 vCPU-hours.", "These runs were for 5 cuts of its faces together."]}}